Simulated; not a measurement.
{"material": "Ga(010) on Ta-ended TaN(0001) (ε-TaN structure)", "family": "metal films on conducting carbides and nitrides", "design": {"metal": "Ga(010)", "substrate": "epsilon-TaN(0001):Ta"}, "interface": "Ga(010) on Ta-ended TaN(0001) (ε-TaN structure)", "metal_structure": "α-gallium", "model": "A clean film on a clean face, at 0 K. It is strained to a common cell with at least six of its atoms to a layer, and never to a smaller one or a multiple of that, even where the two lattices match, so it usually meets the face at many different sites. The work of adhesion is the work to part them, or twice the metal's surface energy if that is less. The contact angle follows from it by the Young–Dupré equation.", "method": "r²SCAN+rVV10 with PAW at 450 eV, in the DFT code. The learned potential PET-MAD searched for the face's reconstruction and the film's placing, and DFT relaxed the lowest that it found, with the ceramic's lower half held and the film's outer layers rigid. There is no dipole correction. Each material's crystal and surface energy, and an insulator's band edges, were calculated once beforehand, and aren't among this design's timed runs.", "check_against_measurements": {"summary": "The work of adhesion was compared with published wetting, mostly read at second hand (Samsonov 1980, Xiao 1996, Nicholas 1998, Frage 2002, and others). Nearly all is of liquid drops, whose works were divided by 0.78, the median ratio of the liquids' measured tensions to the calculated surface energies. Only six pairs on these crystals were scored, too few for a verdict. Changes between Ag, Cu, Co and Ni on TiN were 0.89 J/m² off, against 1.68 for predicting none. The one change of substrate was 2.7 J/m² off, against a single doubtful angle for Co on ZrN, so the least change is supported only for a change of metal. On TiN and TiC, Ag, Cu, Co and Sn came out 0.5 to 1.2 J/m² too high. Pairs that reacted in the laboratory or were disputed were left out, though some are allowed here, such as Co on TiC. The angle was not scored, and the height is unchecked. Those six are all on the rock salt structure. Two that were found later, Cu on Mo₂C and Ag on Ti₂SnC, were missed by 0.1 and 0.2 J/m². The second was calculated to wet fully, so its value is just twice silver's surface energy. The other structures are unchecked, as are films of Sb, Bi and compounds.", "properties": {"work of adhesion": {"bar": "missed, with an error in a change of 1.30 J/m² where at most 0.45 was allowed, on 4 independent changes where 8 were needed", "least_change_taken_as_resolved": "1.5 J/m²"}}}, "warnings": ["This face's ending names its highest atoms, or an ionic crystal's highest cation, which needn't make up its whole outer plane."], "caution": "Some of these results are doubtful; see the notes after them.", "work_of_adhesion_J_per_m2": 2.64, "work_to_part_J_per_m2": 4.31, "work_to_part_before_sides_relax_J_per_m2": 4.8, "work_to_part_by_PET_MAD_J_per_m2": 4.03, "given_back_as_sides_relax_J_per_m2": {"film": 0.46, "ceramic": 0.02}, "contact_angle_degrees": 0, "metal_surface_energy_J_per_m2": 1.32, "ceramic_surface_energy_mean_of_both_faces_J_per_m2": 3.96, "first_layer_above_highest_ceramic_atom_angstrom": 1.85, "first_layer_to_nearest_ceramic_atom": {"Ga–Ta": {"least_angstrom": 2.67, "mean_angstrom": 2.73, "film_atoms": 12, "film_atoms_near_the_least": 12, "near_means_within_angstrom": 0.35}, "Ga–N": {"least_angstrom": 3.07, "mean_angstrom": 3.5, "film_atoms": 12, "film_atoms_near_the_least": 5, "near_means_within_angstrom": 0.35}}, "in_the_top_angstrom_of_a_cell_of_the_bare_face": "2 Ta", "area_angstrom2": 116.6, "film_principal_strains": [0.0007, -0.0306], "angle_as_laid_between_film_shortest_in_plane_bond_and_face_shortest_repeat_degrees": 25.6, "k_mesh": [3, 2, 1], "crystals": ["TaN is indexed in P-62m, with a = 5.189 Å, c = 2.904 Å, as DFT relaxed it. It started from the Crystallography Open Database's entry 2106407, which PET-MAD relaxed first.", "Ga is indexed in Cmce, with a = 4.461 Å, b = 7.564 Å, c = 4.491 Å, as DFT relaxed it."], "structure_relaxed_by_PET_MAD": {"cell_angstrom": [[0.0, 8.988, 0.0], [-12.972, 4.494, 0.0], [0.0, 0.0, 29.227]], "elements": ["Ta", "Ta", "Ta", "Ta", "Ta", "N", "N", "N", "N", "N", "N", "N", "N", "N", "N", "N", "N", "N", "N", "N", "Ta", "Ta", "Ta", "Ta", "Ta", "Ta", "Ta", "Ta", "Ta", "Ta", "Ta", "Ta", "Ta", "Ta", "Ta", "N", "N", "N", "N", "N", "N", "N", "N", "N", "N", "N", "N", "N", "N", "N", "Ta", "Ta", "Ta", "Ta", "Ta", "Ta", "Ta", "Ta", "Ta", "Ta", "Ta", "Ta", "Ta", "Ta", "Ta", "N", "N", "N", "N", "N", "N", "N", "N", "N", "N", "N", "N", "N", "N", "N", "Ta", "Ta", "Ta", "Ta", "Ta", "Ta", "Ta", "Ta", "Ta", "Ta", "Ga", "Ga", "Ga", "Ga", "Ga", "Ga", "Ga", "Ga", "Ga", "Ga", "Ga", "Ga", "Ga", "Ga", "Ga", "Ga", "Ga", "Ga", "Ga", "Ga", "Ga", "Ga", "Ga", "Ga", "Ga", "Ga", "Ga", "Ga", "Ga", "Ga", "Ga", "Ga", "Ga", "Ga", "Ga", "Ga", "Ga", "Ga", "Ga", "Ga", "Ga", "Ga", "Ga", "Ga", "Ga", "Ga", "Ga", "Ga", "Ga", "Ga", "Ga", "Ga", "Ga", "Ga", "Ga", "Ga", "Ga", "Ga", "Ga", "Ga", "Ga", "Ga", "Ga", "Ga", "Ga", "Ga", "Ga", "Ga", "Ga", "Ga", "Ga", "Ga"], "positions_angstrom": [[-7.784, 4.494, 5.5], [-10.378, 8.987, 5.5], [-0.0, 8.987, 5.5], [-2.595, 4.494, 5.5], [-5.189, 8.987, 5.5], [-5.851, 4.494, 5.515], [-8.445, 8.987, 5.515], [-11.04, 4.494, 5.515], [-0.662, 4.494, 5.515], [-3.256, 8.987, 5.515], [-6.156, 7.313, 5.515], [-8.75, 11.807, 5.515], [-11.345, 7.313, 5.515], [-0.967, 7.313, 5.515], [-3.562, 2.819, 5.515], [-8.75, 6.168, 5.515], [-11.345, 10.662, 5.515], [-0.967, 1.674, 5.515], [-3.561, 6.168, 5.515], [-6.156, 10.662, 5.515], [-7.784, 7.49, 6.701], [-10.378, 11.983, 6.701], [-0.0, 2.996, 6.701], [-2.595, 7.49, 6.701], [-5.189, 2.996, 6.701], [-5.189, 5.992, 6.701], [-7.784, 10.486, 6.701], [-10.378, 5.992, 6.701], [-0.0, 5.992, 6.701], [-2.595, 1.498, 6.701], [-7.784, 4.494, 8.281], [-10.378, 8.988, 8.281], [0.0, 0.0, 8.281], [-2.594, 4.494, 8.281], [-5.189, 8.988, 8.281], [-5.746, 4.494, 8.281], [-8.34, 8.988, 8.281], [-10.935, 4.494, 8.281], [-0.557, 4.494, 8.281], [-3.151, 8.988, 8.281], [-6.208, 7.223, 8.281], [-8.802, 11.717, 8.281], [-11.397, 7.223, 8.281], [-1.019, 7.223, 8.281], [-3.613, 2.729, 8.281], [-8.802, 6.259, 8.281], [-11.397, 10.752, 8.281], [-1.019, 1.765, 8.281], [-3.613, 6.259, 8.281], [-6.208, 10.752, 8.281], [-7.784, 7.479, 9.736], [-10.374, 11.984, 9.701], [-0.006, 2.999, 9.735], [-2.592, 7.495, 9.731], [-5.196, 2.995, 9.707], [-5.187, 5.996, 9.723], [-7.787, 10.472, 9.713], [-10.378, 6.001, 9.721], [-0.003, 5.994, 9.726], [-2.595, 1.497, 9.729], [-7.788, 4.478, 11.234], [-10.38, 8.987, 11.244], [0.0, 9.002, 11.252], [-2.593, 4.49, 11.247], [-5.2, 8.985, 11.261], [-5.752, 4.496, 11.166], [-8.341, 8.958, 11.208], [-10.933, 4.491, 11.128], [-0.552, 4.519, 11.225], [-3.158, 8.996, 11.215], [-6.196, 7.205, 11.226], [-8.792, 11.697, 11.154], [-11.409, 7.23, 11.209], [-1.011, 7.235, 11.204], [-3.642, 2.736, 11.151], [-8.814, 6.239, 11.219], [-11.378, 10.768, 11.149], [-1.037, 1.772, 11.231], [-3.593, 6.269, 11.191], [-6.222, 10.742, 11.146], [-7.773, 7.429, 12.634], [-10.336, 11.995, 12.576], [-12.99, 7.513, 12.637], [-2.587, 7.506, 12.636], [-5.233, 2.986, 12.588], [-5.127, 5.932, 12.612], [-7.783, 10.456, 12.62], [-10.442, 5.942, 12.609], [0.073, 6.049, 12.626], [-2.678, 1.552, 12.634], [-2.756, 9.027, 14.947], [-3.199, 13.168, 13.944], [-7.776, 12.938, 13.965], [-7.987, 9.101, 14.881], [-12.331, 13.202, 13.952], [-12.92, 18.036, 14.944], [-5.358, 9.593, 13.957], [-6.426, 15.312, 14.9], [-9.073, 15.22, 14.888], [-10.392, 9.628, 13.933], [-14.367, 15.814, 14.965], [-14.129, 11.391, 14.961], [-3.808, 6.594, 15.06], [-3.836, 11.233, 16.057], [-7.681, 11.31, 16.09], [-7.759, 16.504, 16.686], [-11.673, 11.231, 16.047], [-11.703, 15.63, 15.043], [-5.175, 8.482, 16.177], [-5.707, 12.993, 15.818], [-9.747, 12.942, 15.895], [-10.453, 17.497, 16.2], [-13.355, 13.773, 16.246], [-15.194, 18.264, 16.258], [-5.601, 9.017, 18.52], [-5.601, 13.511, 18.52], [-9.925, 13.511, 18.52], [-9.925, 9.017, 18.52], [-14.25, 13.511, 18.52], [-14.25, 18.005, 18.52], [-3.439, 10.5, 18.52], [-3.439, 14.994, 18.52], [-7.763, 14.994, 18.52], [-7.763, 10.5, 18.52], [-12.088, 14.994, 18.52], [-12.088, 10.5, 18.52], [-5.601, 15.758, 19.945], [-5.601, 11.264, 19.945], [-9.925, 11.264, 19.945], [-9.925, 15.758, 19.945], [-14.25, 11.264, 19.945], [-14.25, 15.758, 19.945], [-3.439, 8.253, 19.945], [-3.439, 12.747, 19.945], [-7.763, 12.747, 19.945], [-7.763, 8.253, 19.945], [-12.088, 12.747, 19.945], [-12.088, 17.241, 19.945], [-3.439, 9.017, 22.302], [-3.439, 13.511, 22.302], [-7.763, 13.511, 22.302], [-7.763, 9.017, 22.302], [-12.088, 13.511, 22.302], [-12.088, 18.005, 22.302], [-5.601, 10.5, 22.302], [-5.601, 14.994, 22.302], [-9.925, 14.994, 22.302], [-9.925, 10.5, 22.302], [-14.25, 14.994, 22.302], [-14.25, 10.5, 22.302], [-3.439, 6.77, 23.727], [-3.439, 11.264, 23.727], [-7.763, 11.264, 23.727], [-7.763, 15.758, 23.727], [-12.088, 11.264, 23.727], [-12.088, 15.758, 23.727], [-5.601, 8.253, 23.727], [-5.601, 12.747, 23.727], [-9.925, 12.747, 23.727], [-9.925, 17.241, 23.727], [-14.25, 12.747, 23.727], [-14.25, 17.241, 23.727]]}, "structure_relaxed_by_DFT": {"cell_angstrom": [[0.0, 8.988, 0.0], [-12.972, 4.494, 0.0], [0.0, 0.0, 29.227]], "elements": ["Ta", "Ta", "Ta", "Ta", "Ta", "N", "N", "N", "N", "N", "N", "N", "N", "N", "N", "N", "N", "N", "N", "N", "Ta", "Ta", "Ta", "Ta", "Ta", "Ta", "Ta", "Ta", "Ta", "Ta", "Ta", "Ta", "Ta", "Ta", "Ta", "N", "N", "N", "N", "N", "N", "N", "N", "N", "N", "N", "N", "N", "N", "N", "Ta", "Ta", "Ta", "Ta", "Ta", "Ta", "Ta", "Ta", "Ta", "Ta", "Ta", "Ta", "Ta", "Ta", "Ta", "N", "N", "N", "N", "N", "N", "N", "N", "N", "N", "N", "N", "N", "N", "N", "Ta", "Ta", "Ta", "Ta", "Ta", "Ta", "Ta", "Ta", "Ta", "Ta", "Ga", "Ga", "Ga", "Ga", "Ga", "Ga", "Ga", "Ga", "Ga", "Ga", "Ga", "Ga", "Ga", "Ga", "Ga", "Ga", "Ga", "Ga", "Ga", "Ga", "Ga", "Ga", "Ga", "Ga", "Ga", "Ga", "Ga", "Ga", "Ga", "Ga", "Ga", "Ga", "Ga", "Ga", "Ga", "Ga", "Ga", "Ga", "Ga", "Ga", "Ga", "Ga", "Ga", "Ga", "Ga", "Ga", "Ga", "Ga", "Ga", "Ga", "Ga", "Ga", "Ga", "Ga", "Ga", "Ga", "Ga", "Ga", "Ga", "Ga", "Ga", "Ga", "Ga", "Ga", "Ga", "Ga", "Ga", "Ga", "Ga", "Ga", "Ga", "Ga"], "positions_angstrom": [[-7.784, 4.494, 5.5], [-10.378, 8.987, 5.5], [-0.0, 8.987, 5.5], [-2.595, 4.494, 5.5], [-5.189, 8.987, 5.5], [-5.851, 4.494, 5.515], [-8.445, 8.987, 5.515], [-11.04, 4.494, 5.515], [-0.662, 4.494, 5.515], [-3.256, 8.987, 5.515], [-6.156, 7.313, 5.515], [-8.75, 11.807, 5.515], [-11.345, 7.313, 5.515], [-0.967, 7.313, 5.515], [-3.562, 2.819, 5.515], [-8.75, 6.168, 5.515], [-11.345, 10.662, 5.515], [-0.967, 1.674, 5.515], [-3.561, 6.168, 5.515], [-6.156, 10.662, 5.515], [-7.784, 7.49, 6.701], [-10.378, 11.983, 6.701], [-0.0, 2.996, 6.701], [-2.595, 7.49, 6.701], [-5.189, 2.996, 6.701], [-5.189, 5.992, 6.701], [-7.784, 10.486, 6.701], [-10.378, 5.992, 6.701], [-0.0, 5.992, 6.701], [-2.595, 1.498, 6.701], [-7.784, 4.494, 8.281], [-10.378, 8.988, 8.281], [0.0, 0.0, 8.281], [-2.594, 4.494, 8.281], [-5.189, 8.988, 8.281], [-5.746, 4.494, 8.281], [-8.34, 8.988, 8.281], [-10.935, 4.494, 8.281], [-0.557, 4.494, 8.281], [-3.151, 8.988, 8.281], [-6.208, 7.223, 8.281], [-8.802, 11.717, 8.281], [-11.397, 7.223, 8.281], [-1.019, 7.223, 8.281], [-3.613, 2.729, 8.281], [-8.802, 6.259, 8.281], [-11.397, 10.752, 8.281], [-1.019, 1.765, 8.281], [-3.613, 6.259, 8.281], [-6.208, 10.752, 8.281], [-7.778, 7.484, 9.715], [-10.375, 11.984, 9.684], [-0.002, 3.0, 9.706], [-2.597, 7.491, 9.709], [-5.195, 2.994, 9.697], [-5.188, 5.988, 9.711], [-7.784, 10.478, 9.696], [-10.378, 5.998, 9.698], [0.002, 5.996, 9.701], [-2.599, 1.497, 9.704], [-7.787, 4.494, 11.184], [-10.375, 8.982, 11.184], [-0.007, 9.0, 11.17], [-2.587, 4.497, 11.188], [-5.192, 8.975, 11.211], [-5.75, 4.484, 11.176], [-8.338, 8.972, 11.188], [-10.938, 4.49, 11.117], [-0.543, 4.507, 11.185], [-3.153, 8.982, 11.178], [-6.199, 7.2, 11.189], [-8.798, 11.713, 11.13], [-11.404, 7.22, 11.176], [-1.012, 7.232, 11.168], [-3.632, 2.74, 11.136], [-8.81, 6.254, 11.172], [-11.379, 10.76, 11.13], [-1.035, 1.78, 11.184], [-3.609, 6.256, 11.176], [-6.213, 10.74, 11.137], [-7.777, 7.438, 12.612], [-10.344, 12.003, 12.561], [-12.977, 7.501, 12.596], [-2.578, 7.487, 12.599], [-5.225, 2.966, 12.595], [-5.167, 5.944, 12.624], [-7.785, 10.487, 12.587], [-10.405, 5.957, 12.584], [0.058, 6.021, 12.589], [-2.646, 1.531, 12.589], [-2.74, 9.035, 14.926], [-3.009, 13.156, 13.803], [-7.905, 13.063, 13.832], [-8.256, 9.124, 14.869], [-12.458, 13.35, 13.79], [-13.008, 18.031, 14.976], [-5.457, 9.442, 13.879], [-6.37, 15.603, 14.933], [-9.035, 15.394, 14.929], [-10.535, 9.527, 13.812], [-14.335, 15.746, 14.951], [-14.039, 11.462, 14.951], [-3.714, 6.512, 15.062], [-3.894, 11.31, 15.975], [-7.6, 11.33, 15.983], [-7.586, 16.768, 16.816], [-11.517, 11.314, 15.893], [-11.668, 15.621, 15.035], [-4.976, 8.508, 16.188], [-5.691, 13.121, 15.498], [-9.605, 13.106, 15.963], [-10.591, 17.564, 16.218], [-13.243, 13.738, 16.249], [-15.261, 18.193, 16.252], [-5.603, 9.032, 18.489], [-5.603, 13.526, 18.489], [-9.927, 13.526, 18.489], [-9.927, 9.032, 18.489], [-14.252, 13.526, 18.489], [-14.252, 18.02, 18.489], [-3.441, 10.515, 18.489], [-3.441, 15.009, 18.489], [-7.765, 15.009, 18.489], [-7.765, 10.515, 18.489], [-12.09, 15.009, 18.489], [-12.09, 10.515, 18.489], [-5.603, 15.773, 19.914], [-5.603, 11.279, 19.914], [-9.927, 11.279, 19.914], [-9.927, 15.773, 19.914], [-14.252, 11.279, 19.914], [-14.252, 15.773, 19.914], [-3.441, 8.268, 19.914], [-3.441, 12.762, 19.914], [-7.765, 12.762, 19.914], [-7.765, 8.268, 19.914], [-12.09, 12.762, 19.914], [-12.09, 17.256, 19.914], [-3.441, 9.032, 22.271], [-3.441, 13.526, 22.271], [-7.765, 13.526, 22.271], [-7.765, 9.032, 22.271], [-12.09, 13.526, 22.271], [-12.09, 18.02, 22.271], [-5.603, 10.515, 22.271], [-5.603, 15.009, 22.271], [-9.927, 15.009, 22.271], [-9.927, 10.515, 22.271], [-14.252, 15.009, 22.271], [-14.252, 10.515, 22.271], [-3.441, 6.785, 23.696], [-3.441, 11.279, 23.696], [-7.765, 11.279, 23.696], [-7.765, 15.773, 23.696], [-12.09, 11.279, 23.696], [-12.09, 15.773, 23.696], [-5.603, 8.268, 23.696], [-5.603, 12.762, 23.696], [-9.927, 12.762, 23.696], [-9.927, 17.256, 23.696], [-14.252, 12.762, 23.696], [-14.252, 17.256, 23.696]]}, "work_of_adhesion_is_capped": "The calculated work to part is larger than the metal's own work of cohesion, so the work of adhesion is the latter. The work to part is the interface's, and a margin of under about 0.1 J/m² doesn't settle which would break first.", "notes_on_the_results": {"warnings": ["The first layer's atoms have moved sideways against one another by 0.8 Å in rms, so that layer has turned or rearranged under the rest of the film, and the results are for that structure. In PET-MAD this placing takes 4.03 J/m² to part, against a median of 3.99 for all 16.", "Ga(010) is a costly face of α-Ga (1.32 J/m², against 0.75 for (100) by the same method), so it overstates how strongly gallium can hold."]}, "run_times": ["search of a film's placings with PET-MAD (162 atoms): 193 s on 16 vCPUs (AMD EPYC).", "r²SCAN+rVV10 relaxation of a slab, 6 runs (72 to 162 atoms): 41 to 1,074 s each on 16 vCPUs (AMD EPYC)."]}